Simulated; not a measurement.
{"formula": "Sr3UO6", "space_group": "P2_1/c", "property": "effective masses", "method": {"name": "r²SCAN without spin–orbit coupling or phonons, as the bare bands' conductivity masses, averaged over each edge's carriers at 300 K", "program": "The DFT code and BoltzTraP2 26.3.1"}, "notes": ["A carrier's mass is the harmonic mean over directions.", "The distance to the next band is the least at one k-point, among the states within 0.1 eV of the edge.", "A density-of-states mass gives the effective density of states at 300 K, and can lie under the conductivity mass where a band isn't parabolic.", "Values are capped at 50 mₑ. A heavier mass is only rough, and the interpolation's noise can make it far too light.", "In reality an actinide's 5f bands are much changed by spin–orbit coupling and by correlation, which are left out, so the figures for any edge that is made of them are only a rough guide.", "Coordinates of k are in the reciprocal axes of the conventional cell.", "The remaining notes are on the crystal's structure and ground state.", "A real form can lie above another if it is made at high pressure or temperature. DFT can also misrank two forms, as r²SCAN puts rutile above anatase, and hcp Co above bcc.", "Where empty 5f levels set the gap, that in r²SCAN can be far narrower than a hybrid functional's, and we haven't tested it against measurement.", "With spin–orbit coupling a gap in r²SCAN is usually too narrow, so it needn't be nearer the real one than the gap without."], "caution": "Some of these results are doubtful; see the notes after them.", "structure": {"cell": {"a": 6.007, "b": 6.24, "c": 10.473, "beta": 124.58}, "sites": [["Sr", "2a", 0, 0, 0], ["Sr", "4e", 0.2284, 0.0508, 0.7437], ["U", "2d", 0.5, 0, 0.5], ["O", "4e", 0.1675, 0.1767, 0.4491], ["O", "4e", 0.2499, 0.7265, 0.4239], ["O", "4e", 0.3935, 0.0613, 0.275]], "relaxed_in": "r²SCAN", "starting_structure": "a calculated one from the Materials Project"}, "values": {"electron_mass_mₑ": "over 50", "electron_masses_by_direction_mₑ": {"at 11° from [10−1]": "over 50", "at 25° from [101]": "over 50", "along b": "over 50"}, "electron_density_of_states_mass_mₑ": 33, "effective_density_of_conduction_states_at_300_K_per_cm3": 4.8e+21, "conduction_bottom_at": "zone-boundary point k = (0.5, 0, 0)", "distance_to_the_next_conduction_band_eV": 0.0, "hole_mass_mₑ": 2.9, "hole_masses_by_direction_mₑ": {"at 8° from a": 2.2, "along b": 2.3, "at 8° from the normal to the ab plane": 6.5}, "hole_density_of_states_mass_mₑ": 3.0, "effective_density_of_valence_states_at_300_K_per_cm3": 1.3e+20, "valence_top_at": "Γ", "distance_to_the_next_valence_band_eV": 0.0}, "ground_state": {"method": "r²SCAN", "program": "dft", "energy_above_hull_meV_per_atom": 6, "magnetic_order": "none"}, "notes_on_the_results": {"notes": ["Electrons, whose edge lies at the zone-boundary point k = (0.5, 0, 0): 96 mₑ at 11° from [10−1], 290 at 25° from [101] and 360 along b, with a harmonic mean of 180. Their density-of-states mass, with all bands and valleys, is 33.4 mₑ. At the edge's own wavevector, the next band lies 0.03 eV higher. Among the states within 0.1 eV of the edge, that vertical distance falls to zero.", "The remaining notes are on the crystal's structure and ground state.", "The crystal's relaxation began in space group P2_1 with 20 atoms in the primitive cell, and ended within 0.03 Å of the higher symmetry of space group P2_1/c.", "The crystal lies 6 meV per atom above another structure of this formula, one built by analogy with a form of Ca₃UO₆, in space group R-3."], "on_the_method": {"known_error": "We have no test on bands as narrow as its electrons', whose masses depend strongly on the functional, and whose real carriers often hop as small polarons."}}, "run_times": {"this_property": ["r²SCAN single point with band energies, 5 runs (20 atoms, 36 k-points): from 11 s (bands at 55 k-points) to 26 s (bands at 320 k-points) on 16 vCPUs (AMD EPYC), summing to 92 s.", "BoltzTraP2, band interpolation and Boltzmann transport (20 atoms, 9 bands, 426 irreducible k-points): 6 s on 4 vCPUs (AMD EPYC).", "Together these used 25 vCPU-minutes."]}}